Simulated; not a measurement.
{"formula": "TbErAg2Se4", "space_group": "Cmm2", "property": "point defect", "of": {"defect": "Tb vacancy"}, "method": {"name": "HSE06 supercell at one k-point, with the atoms held where r²SCAN left them after a search in PBEsol, and corrected for its size", "program": "VASP 6.6.1, with our DFT code for the band gap and the permittivities, and pydefect 0.10.1 for the correction", "known_error": "This sort of defect wasn't checked systematically, but donors' levels deeper than 0.1 eV were 0.3 eV from measured ones on average, and anion vacancies' 0.5 eV; it binds localised holes less deeply than our study in r²SCAN, by up to 2 eV in the widest gaps."}, "notes": ["Charges from +3 to −3 were calculated, in a supercell of 48 atoms whose images lie 9.6 Å apart. There, at one mean-value k-point, away from Γ, VASP relaxed 39 defect structures with PBEsol, and then, with r²SCAN, the best at each charge that the defect held. A relaxation stops, often at its first step in the second functional, once it is predicted to gain under 4 meV more in the first or 8 meV in the second, and that gain is counted. One that runs out of steps may have up to 50 meV left. The size correction (after Kumagai and Oba) uses a static permittivity of 17.3 to 17.9 by axis.", "Only the nearest neighbours are listed, so longer bonds may be left out.", "The remaining notes are on the crystal's structure and ground state.", "Tb and Er are calculated as trivalent, with their 4f electrons held in the core, so those moments and levels are left out. Their PAW files are pslibrary's, regenerated with an added f projector that was set by agreement with VASP.", "r²SCAN puts Cu's and Ag's filled d levels too high, so such a compound's gap is typically 0.6 to 1.1 eV too narrow, and can close."], "caution": "Some of these results are doubtful; see the notes after them.", "values": {"host_band_gap_eV": 1.82, "stable_charges": null, "transition_levels": [{"charges": "+1/-1", "above_valence_band_eV": null, "below_conduction_band_eV": null}, {"charges": "-1/-3", "above_valence_band_eV": null, "below_conduction_band_eV": null}]}, "structure": {"cell": {"a": 9.553, "b": 9.552, "c": 4.262}, "sites": [["Ag", "4c", 0.25, 0.25, 0], ["Tb", "2a", 0, 0, 0.2108], ["Er", "2b", 0, 0.5, 0.7845], ["Se", "4d", 0.204, 0, 0.7191], ["Se", "4e", 0, 0.3005, 0.2757]], "relaxed_in": "r²SCAN", "starting_structure": "a calculated one from the Open Quantum Materials Database"}, "ground_state": {"method": "r²SCAN", "program": "our DFT code", "energy_above_hull_meV_per_atom": 0, "magnetic_order_without_4f_moments": "none"}, "notes_on_the_results": {"notes": ["VASP then ran HSE06 on seven of the defect's structures and on the perfect cell, with the atoms held. Those are the states that were stable in r²SCAN or might become so, and the hybrid hasn't tested any other charge. The valence-band top is the perfect cell's highest level, moved by r²SCAN's step from its k-point to the true top, and the gap of 1.8 eV is HSE06's by our DFT code. The 4f electrons of Tb and Er are held in the core, so any band edge, level or trapping that they would bring is left out.", "A carrier is widely spread in the hybrid. In so small a cell its exchange with itself and the size correction then make its level too deep, so that isn't settled. In our tests such acceptors came out 0.15 to 0.35 eV deeper than measured.", "As the Fermi level rises through the gap, the defect's charge seems to go from +1 to −1, then −3. (+1/−1) isn't settled: at a charge of 0, its hole might trap itself in so polar a crystal, and no distortion that would trap it was calculated. Whatever that state's energy, the charges +1 and −1 cross 0.07 eV above the valence-band top and 1.75 eV below the conduction-band bottom, so the acceptor level is at least that deep. The charge of +1 may not be stable at all, since the state at a charge of 0 may lie lower. (−1/−3) isn't settled, and came out 0.24 eV above the valence-band top and 1.58 eV below the conduction-band bottom. It takes more than one electron at once (negative U), and there the charge −2 lies 0.11 eV higher.", "Counting from the valence-band top, the study from r²SCAN's energies, in the same gap, has (+1/−2) unsettled at 0.11 eV; (−2/−3) at 0.25 eV. That study's energy at a charge of −2 isn't plain r²SCAN's, whose self-interaction tends to spread a carrier. The trapped hole's energy is taken from its orbital, as calculated in the same structure without that carrier.", "At a charge of −3, one Ag atom nearby moves 1.1 Å towards the site, and then has 4 Se at 2.59 to 2.87 Å, while one other Ag atom moves 1.1 Å towards the site. At a charge of −1, one Ag atom nearby moves 1.2 Å towards the site, and then has 4 Se at 2.60 to 2.75 Å, while one other Ag atom moves 1.2 Å towards the site. At a charge of +1, one Se atom nearby moves 2.2 Å towards the site, and then has 1 Se at 2.35 Å and 2 Ag at 2.70 Å.", "At a charge of −1 a carrier has a wide orbital, which in so small a cell gains up to 0.11 eV too much by exchange with itself, so it may be bound that much less.", "At a charge of +1 at least one starting structure didn't settle, or rearranged the whole cell, and is left out. At a charge of −1 or above, the vacancy's holes can bond the anions around it in many ways. So further starting structures brought those anions together, or moved one towards the empty site. The most promising new structures, if any, were also relaxed in r²SCAN, and count where it finds them clearly lower. A still lower one isn't ruled out.", "These further numbers aren't settled. Another state at a charge of −2 isn't counted, since a carrier has a wide orbital, which in so small a cell gains too much by exchange with itself. If it is counted, then by HSE06's own states, at +2, +1, 0, −1, −2 and −3, (0/−1) lies 0.09 eV inside the valence band, (−1/−2) lies 0.18 eV above the valence-band top and (−2/−3) lies 0.29 eV above the valence-band top. The energy of so spread a hole depends on the cell. At its one k-point, the perfect crystal's highest filled level lies 0.31 eV below the valence-band top, and the hole gains up to 0.11 eV by exchange with itself."]}, "run_times": {"this_property": ["Our DFT code, r²SCAN single point (8 atoms, 48 k-points): 22 s on 4 vCPUs (Intel Xeon).", "Our DFT code, HSE06 single point with band energies (8 atoms, 105 k-points, bands at 3 k-points): 94 s on 16 vCPUs (AMD EPYC).", "Our DFT code, r²SCAN single point with band energies (8 atoms, 108 k-points, bands at 4 k-points): 29 s on 4 vCPUs (Intel Xeon).", "Our DFT code, r²SCAN DFPT Γ-point phonons, permittivity and Born charges with their ground state (8 atoms, 128 k-points, 1,024-point k-mesh for the field's response in a reduced basis): 8.3 min on 16 vCPUs (Intel Xeon).", "pydefect, finite-size charge corrections, 55 runs: 2 to 4 s each on 4 vCPUs, summing to 1.9 min.", "Its runs, timed or not, include those on the perfect crystal, and the semilocal search for the defect's structures."]}}